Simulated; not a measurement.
{"formula": "YbAgS2", "space_group": "I4_1/amd", "property": "magnetic ground state among collinear orders", "method": {"name": "r²SCAN", "program": "dft", "known_error": "On compounds of Ce, Yb and the actinides in our tests, it told rightly whether a magnet has a net moment or is an antiferromagnet in 29 of 41, and gave moments to 30 of 43 that have no magnetic order."}, "notes": ["The moments are spins alone, and a site's is that within a sphere whose radius is about 0.4 of its atom's shortest bond.", "The values with spin–orbit coupling rest on a further run, with no atom moved and the spins started along c. All the others leave it out.", "r²SCAN binds trivalent Yb too weakly, by about 0.6 eV for each Yb atom beyond its usual error, and divalent YbCl₂ by 0.4, in our tests against measurement. It also puts Yb's filled 4f levels too high, which narrows the gap of a compound of divalent Yb or closes it.", "r²SCAN can give a metal moments that are too large, or that the real one lacks, and can choose the wrong order."], "caution": "Some of these results are doubtful; see the notes after them.", "values": {"magnetic_order": "ferromagnetic", "kind_of_order_is_decided_in_this_method": false, "net_moment_μB_per_formula_unit": 0.67, "magnetisation_T": 0.093, "site_moments_μB": {"Yb": 0.6}, "spin_polarisation_at_fermi_level_percent": -84, "with_spin_orbit": {"sizes_of_spin_moments_μB": {"Yb": 0.43}, "net_spin_moment_μB_per_formula_unit": 0.53}, "without_it_on_the_same_k_points": {"sizes_of_spin_moments_μB": {"Yb": 0.6}, "net_spin_moment_μB_per_formula_unit": 0.66}, "list_of_orders_from_another_structure_or_filling": [{"order": "parallel spins", "energy_meV_per_magnetic_atom": 0}, {"order": "spins opposed in half of the Yb–Yb pairs at 3.97 Å, none at 5.36 Å and half at 6.65 Å", "energy_meV_per_magnetic_atom": 0.6}, {"order": "spins opposed in 1/4 of the Yb–Yb pairs at 3.97 Å, half at 5.36 Å and 3/4 at 6.65 Å", "energy_meV_per_magnetic_atom": 0.9}, {"order": "spins opposed in half of the Yb–Yb pairs at 3.97 Å, all at 5.36 Å and half at 6.65 Å", "energy_meV_per_magnetic_atom": 4.0}]}, "structure": {"origin_choice": 2, "cell": {"a": 5.36, "c": 11.713}, "sites": [["Ag", "4a", 0, 0.75, 0.125], ["Yb", "4b", 0, 0.25, 0.375], ["S", "8e", 0, 0.25, 0.1384]], "relaxed_in": "r²SCAN", "starting_structure": "a calculated one from the Materials Project"}, "ground_state": {"method": "r²SCAN", "program": "dft", "energy_above_hull_meV_per_atom": 0}, "notes_on_the_results": {"notes": ["By their coarse meshes of k-points, the list's energies can be several meV off.", "The runs in the list of orders had another structure, spin state or filling of the orbitals than the ground state, so their energies don't measure the coupling of its spins.", "The polarisation is averaged over about 0.1 eV, and is negative since it favours the minority spin.", "The magnetic order is undecided, since the lowest states are too close to rank with confidence. One of them has opposed spins and no net moment, and the values are for another. The pairs that S bridges at over 140° are Yb–S–Yb at 5.36 Å (173°).", "This is the lowest state found from 23 collinear starts. The list's distances and energies, per Yb, are from rougher runs with fewer k-points, on one structure close to the final one. With the two compared states relaxed and with the full k-points, the best other state lies 2.4 meV per Yb higher. The list leaves out further states, from +5.0 up.", "Parallel spins gain 54 meV per Yb on leaving the crystal's symmetry, under which the electrons share a degenerate level's orbitals equally. That comes from filling some of those orbitals rather than others, together with the distortion, and mostly from the filling if the atoms hardly move.", "Spin–orbit coupling, which the search of orders leaves out, splits an f shell's levels by itself, so the real crystal may gain nothing by distorting.", "A distortion to a lower symmetry strains the crystal by up to 0.5%, which is averaged out in the structure that is given.", "With an open 4f shell on Yb, the crystal may really have a gap: in our tests r²SCAN left none in NaYbS₂, to which HSE06 gave 2.2 eV.", "Spin–orbit coupling takes the ground state's density of states at the Fermi level from 0.89 to 1.67 per eV per atom. So large a change may come from a sharp peak, and is then unreliable."]}}